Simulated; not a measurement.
{"formula": "MnSc2HfS6", "space_group": "R3", "property": "refractive index and optical absorption", "method": {"name": "r²SCAN by independent particles, moved to HSE06's gap, without excitons, local fields, phonons or spin–orbit coupling", "program": "dft", "known_error": "We have no test on magnets, and in our tests on 54 other crystals with direct gaps over 1.2 eV, it missed the refractive index measured below the gap by 3% on average."}, "notes": ["In a magnet one shift for all transitions is crude, and those within an ion's own shell, which colour many such crystals, are missing.", "The onsets share the error of HSE06's gap. In our tests on eight chalcogenides of divalent manganese, HSE06 missed the measured gap by 0.3 eV on average, and was about 1 eV too narrow in the one oxide.", "The remaining notes are on the crystal's structure and ground state.", "r²SCAN can choose the wrong magnetic order, or give one to a crystal that really has none."], "caution": "The crystal's structure or ground state is in some doubt; see the notes after the results.", "values": {"refractive_index_at_long_wavelengths": 2.7, "electronic_permittivity": 7.26, "refractive_index_at_589_nm": 2.99, "refractive_index_at_589_nm_by_polarisation": {"across c": 2.96, "along c": 3.04}, "birefringence_at_long_wavelengths": 0.029, "birefringence_at_589_nm": 0.076, "abbe_number": null, "onset_of_direct_absorption_at_1_per_μm_eV": 2.58, "onset_above_band_gap_eV": 0.13, "onset_of_direct_absorption_at_10_per_μm_eV": 2.72, "direct_absorption_at_589_nm_per_μm": 0, "efficiency_of_an_ideal_solar_cell_0.5_μm_thick_by_direct_absorption_percent": 10.3}, "structure": {"cell": {"a": 6.414, "c": 17.565}, "sites": [["Mn", "3a", 0, 0, 0], ["Sc", "3a", 0, 0, 0.1947], ["Sc", "3a", 0, 0, 0.6974], ["Hf", "3a", 0, 0, 0.5062], ["S", "9b", -0.0024, 0.3073, 0.6007], ["S", "9b", 0.0095, 0.6916, 0.1005]], "relaxed_in": "r²SCAN", "starting_structure": "a calculated one from the Alexandria database"}, "ground_state": {"method": "r²SCAN", "program": "dft", "energy_above_hull_meV_per_atom": 57, "magnetic_order": "antiferromagnetic"}, "notes_on_the_results": {"notes": ["Every transition is moved up by 0.88 eV, which makes the least direct gap 2.57 eV, as in HSE06. The band gap in HSE06 is 2.45 eV, and without phonons nothing is absorbed between the two.", "The transition across r²SCAN's least direct gap is weak: its Kane energy 2|p|²/m is 0.14 eV, as a mean over polarisations (0.17 across c and 0.08 along c). The first transition at that point whose mean Kane energy is 1 eV or more lies 1.78 eV higher.", "Up to 10 eV, the mean ε₂, smoothed by 0.1 eV, has peaks of 9.9 at 4.3 eV and 6.7 at 6.8 eV.", "The mean index rises by 0.4605 from 656 to 486 nm, for an Abbe number of 4.3, which doesn't count, since the crystal absorbs at or near those wavelengths.", "Sunlight (AM1.5G) offers 6.9 mA/cm² above the band gap of 2.45 eV, of which a film 500 nm thick on a mirror, with no reflection at its front, absorbs 5.2 by direct transitions. With only the radiative loss of a perfect absorber with that gap, a film's efficiency would be 10.3%.", "The remaining notes are on the crystal's structure and ground state.", "Without a U, the gap in r²SCAN of a compound with moments on an open d shell can be several times too narrow."]}, "run_times": {"this_property": ["HSE06 single point with band energies (20 atoms, 25 k-points, bands at 6 k-points, spin-polarised): 1.7 min on 16 vCPUs (AMD EPYC).", "r²SCAN single point with independent-particle optics (20 atoms, 108 k-points, 219 bands, k·p interpolation between the k-points, spin-polarised): 86 s on 16 vCPUs (AMD EPYC).", "r²SCAN single point with independent-particle optics (20 atoms, 108 k-points, 1 k-point for the optics, 73 empty bands, spin-polarised): 41 s on 16 vCPUs (AMD EPYC).", "Together these used 61 vCPU-minutes."]}}